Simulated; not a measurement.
{"formula": "Ni3InSnS2", "space_group": "R-3m", "property": "orbital make-up of the electronic states", "method": {"name": "r²SCAN, with Löwdin's projections of the states", "program": "our DFT code", "known_error": "In our tests on 61 crystals, our DFT code and VASP agreed within 0.05 eV on a centre and 1 point on a share nine times in ten, but another choice of orbitals often changes a share by 10 to 60% of itself, and typically moves a centre by 0.1 eV, or by 0.3 for an early metal's d and 0.7 for a metal's p."}, "notes": ["Our DFT code projects the states on free atoms' orbitals, made orthogonal by Löwdin's method, and our own script averages over energy, so counts and shares are approximate.", "The values leave out spin–orbit coupling."], "caution": "The crystal's structure or ground state is in some doubt; see the notes after the results.", "values": {"filled_shells": null, "shares_at_the_fermi_level_percent": null}, "structure": {"cell": {"a": 5.454, "c": 13.213}, "sites": [["Ni", "9d", 0.5, 0, 0.5], ["In", "3b", 0, 0, 0.5], ["Sn", "3a", 0, 0, 0], ["S", "6c", 0, 0, 0.278]], "relaxed_in": "r²SCAN", "starting_structure": "a calculated one from the Open Quantum Materials Database"}, "ground_state": {"method": "r²SCAN", "program": "our DFT code", "energy_above_hull_meV_per_atom": 26, "magnetic_order": "ferromagnetic", "kind_of_order_is_decided_in_this_method": false}, "notes_on_the_results": {"notes": ["A run for this analysis departs from the ground state's: a moment differs by 0.22 μB. So one of the two isn't converged, or they are in different states. For that reason its figures, which follow, don't count as the crystal's values. Filled states per atom, of the shells that this analysis covers, with their centre, and in brackets their mean energies around the 10% and the 90% mark: Ni 3d, 8.8 electrons at −2.32 eV (−4.40 to −1.06); In 5s, 1.4 electrons at −5.66 eV (−8.14 to −1.54); In 5p, 1.9 electrons at −4.09 eV (−11.30 to −1.25); Sn 5s, 1.7 electrons at −7.59 eV (−9.11 to −2.52); Sn 5p, 2.4 electrons at −3.97 eV (−8.36 to −1.26); S 3p, 4.5 electrons at −4.84 eV (−7.40 to −1.57). Energies are from the Fermi level, and states are counted down to −12 eV, or −17 for In 5s, In 5p, Sn 5s, Sn 5p and S 3p. A shell may have gaps between its marks, and a little weight in a distant band can pull either one far out.", "A run for this analysis departs from the ground state's: a moment differs by 0.22 μB. So one of the two isn't converged, or they are in different states. For that reason its figures, which follow, don't count as the crystal's values. States at the Fermi level, per eV and per atom of each element: Ni 3d 0.748, In 5s 0.447, In 5p 0.184, Sn 5s 0.171, Sn 5p 0.270 and S 3p 0.390. So the states there are 52% Ni 3d, 10% In 5s, 4% In 5p, 4% Sn 5s, 6% Sn 5p, 18% S 3p and 4% in other orbitals. All the states, of both spins, per eV and atom: 0.612 at the Fermi level. Below it they average 0.453 over 0.3 eV and 0.631 over 1.5 eV, and above it 0.515 and 0.335. Within 1.5 eV of the Fermi level, and averaged over about 0.1 eV, that density is highest (1.79) at the lower end of that range. It is lowest (0.21) at +0.75 eV.", "The remaining notes are on the crystal's structure and ground state.", "The crystal lies 26 meV per atom above another structure of this formula, one from OQMD in space group R-3m too but with its atoms arranged differently.", "The magnetic order is undecided, since the lowest states are too close to rank with confidence. DFT often gives a metal weak moments that the real one lacks, so this one's may not be real."]}, "run_times": {"this_property": ["Our DFT code, r²SCAN single point with density of states, 2 runs (7 atoms, 15×15×15 k-mesh for the density of states, spin-polarised): 40 s (8×8×8 k-mesh) and 91 s (12×12×12 k-mesh) on 16 vCPUs (AMD EPYC)."]}}